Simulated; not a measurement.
{"formula": "MgAg2Ga4", "space_group": "Imm2", "property": "Bader charges", "method": {"name": "r²SCAN, with Bader's analysis of the density", "program": "our DFT code", "known_error": "In our tests on over 100 crystals, our DFT code's and VASP's mean charges of an element differed by 0.01 e in the median, and by about 0.3 e at most, in perchlorates, where our DFT code's match a calculation with all the electrons."}, "notes": ["Sites are numbered by element in the order of the structure's list, and are given only where an element's atoms differ by 0.05 e or more.", "A Bader charge is not an oxidation state: in a salt it's usually smaller, and in an alloy it also counts how the atoms share the space.", "Our own script averages the atoms' charges, and gives any maximum of the density on a bond between two like atoms of a non-metal or metalloid to those atoms.", "Electrons between the atoms, as in an electride, count as an atom's unless the density has a maximum there."], "caution": "The crystal's structure or ground state is in some doubt; see the notes after the results.", "structure": {"cell": {"a": 5.434, "b": 8.695, "c": 5.527}, "sites": [["Mg", "2a", 0, 0, 0], ["Ag", "2b", 0, 0.5, 0.149], ["Ag", "2b", 0, 0.5, 0.6438], ["Ga", "8e", 0.2356, 0.2243, 0.3834]], "relaxed_in": "r²SCAN", "starting_structure": "a calculated one from the Alexandria database"}, "values": {"mean_charges_e": {"Mg": 1.55, "Ag": -0.37, "Ga": -0.2}, "charges_of_unlike_sites_e": {"Ag1": -0.22, "Ag2": -0.51}, "mean_basin_volumes_Å3": {"Mg": 7.2, "Ag": 20.5, "Ga": 20.6}}, "ground_state": {"method": "r²SCAN", "program": "our DFT code", "energy_above_hull_meV_per_atom": 133, "magnetic_order": "none"}, "notes_on_the_results": {"notes": ["The remaining notes are on the crystal's structure and ground state.", "The crystal's relaxation moved far from the starting structure."]}, "run_times": {"this_property": ["Our DFT code, r²SCAN single point with Bader charges (7 atoms, 9×9×9 k-mesh): 60 s on 4 vCPUs (Intel Xeon)."]}}